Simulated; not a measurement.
{"formula": "Zr2Co3CuAl2", "space_group": "P3m1", "property": "Bader charges", "method": {"name": "r²SCAN, with Bader's analysis of the density", "program": "our DFT code", "known_error": "In our tests on over 100 crystals, our DFT code's and VASP's mean charges of an element differed by 0.01 e in the median, and by about 0.3 e at most, in perchlorates, where our DFT code's match a calculation with all the electrons."}, "notes": ["Sites are numbered by element in the order of the structure's list, and are given only where an element's atoms differ by 0.05 e or more.", "A Bader charge is not an oxidation state: in a salt it's usually smaller, and in an alloy it also counts how the atoms share the space.", "Our own script averages the atoms' charges, and gives any maximum of the density on a bond between two like atoms of a non-metal or metalloid to those atoms.", "Electrons between the atoms, as in an electride, count as an atom's unless the density has a maximum there.", "The remaining notes are on the crystal's structure and ground state.", "r²SCAN puts the magnetic metals Cr, Fe and Co too low in energy beside many of their compounds, so one that has been made can seem unstable, most of all where that element is among its competing phases.", "r²SCAN can give a metal moments that are too large, or that the real one lacks, and can choose the wrong order."], "caution": "The crystal's structure or ground state is in some doubt; see the notes after the results.", "structure": {"cell": {"a": 4.166, "c": 7.932}, "sites": [["Zr", "1a", 0, 0, 0], ["Zr", "1b", "1/3", "2/3", 0.4834], ["Co", "1a", 0, 0, 0.341], ["Co", "1a", 0, 0, 0.6451], ["Co", "1b", "1/3", "2/3", 0.1486], ["Cu", "1b", "1/3", "2/3", 0.826], ["Al", "1c", "2/3", "1/3", 0.2358], ["Al", "1c", "2/3", "1/3", 0.7332]], "relaxed_in": "r²SCAN", "starting_structure": "a calculated one from the Open Quantum Materials Database"}, "values": {"mean_charges_e": {"Zr": 1.53, "Co": -1.46, "Cu": -1.31, "Al": 1.32}, "charges_of_unlike_sites_e": {"Co1": -1.35, "Co2": -1.44, "Co3": -1.59}, "mean_basin_volumes_Å3": {"Zr": 13.8, "Co": 18.2, "Cu": 17.9, "Al": 9.5}}, "ground_state": {"method": "r²SCAN", "program": "our DFT code", "energy_above_hull_meV_per_atom": 114, "magnetic_order": "antiferromagnetic"}, "notes_on_the_results": {"notes": ["The remaining notes are on the crystal's structure and ground state.", "In its magnetic order, a distortion strains the crystal by up to 0.2%, which is averaged out in the structure that is given."]}, "run_times": {"this_property": ["Our DFT code, r²SCAN single point with Bader charges (16 atoms, 384 k-points, spin-polarised): 2.6 min on 16 vCPUs (Intel Xeon)."]}}